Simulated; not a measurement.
{"formula": "AgGaSiSe4", "space_group": "I-4", "property": "self-trapping of a carrier as a small polaron", "of": {"carrier": "electron"}, "method": {"name": "r²SCAN+rVV10 supercell at one k-point, searched from several distortions in PBEsol, with the carrier's self-interaction avoided by taking its energy from an orbital of the distorted, neutral cell and its forces from a run with a twentieth of it, and corrected for the cell's size", "program": "VASP 6.6.1, with our DFT code for the permittivities, and pydefect 0.10.1 for the correction", "known_error": "In 34 cases in oxides and halides, of which only three were free holes, it agreed with measurement on whether a carrier traps itself."}, "notes": ["A starting distortion around a single atom was calculated for Ga, and for no other element.", "The remaining notes are on the crystal's structure and ground state.", "r²SCAN+rVV10 puts Cu's and Ag's filled d levels too high, so such a compound's gap is typically 0.6 to 1.1 eV too narrow, and can close."], "caution": "Some of these results are doubtful; see the notes after them.", "values": {"trapping_energy_eV": 0.0}, "structure": {"cell": {"a": 5.749, "c": 10.253}, "sites": [["Ag", "2a", 0, 0, 0], ["Ga", "2c", 0, 0.5, 0.25], ["Si", "2b", 0, 0, 0.5], ["Se", "8g", 0.2146, 0.2336, 0.6346]], "relaxed_in": "r²SCAN+rVV10", "starting_structure": "a guess, made by putting other elements into a structure that a learned potential had relaxed, and scaling its cell"}, "ground_state": {"method": "r²SCAN+rVV10", "program": "our DFT code", "energy_above_hull_meV_per_atom": 0, "magnetic_order": "none"}, "notes_on_the_results": {"notes": ["The supercell has 56 atoms, and its images lie 11.5 Å apart. In that cell, at one mean-value k-point, away from Γ, VASP relaxed one starting distortion with PBEsol, and then with r²SCAN+rVV10 the lowest that stayed localised. In r²SCAN+rVV10, at that k-point, the undistorted cell's lowest empty orbital is 53% on Se, 39% on Ga and 6% on Si, counting only what lies within spheres about the atoms, which would miss much of it if it is s-like.", "No self-trapped electron was found. Held on and around one Ga (one with 4 Se neighbours), it costs 0.08 eV more than a free electron at the conduction-band bottom, and is on the verge of spreading out. So the trapping energy is given as 0, though that cost is within this method's error. A large polaron, wider than the cell, isn't ruled out."]}, "run_times": {"this_property": ["Our DFT code, r²SCAN single point, 2 runs (7 atoms): 9 s (4×4×4 k-mesh) and 13 s (245 k-points) on 4 vCPUs (AMD EPYC).", "Our DFT code, r²SCAN single point with band energies, 2 runs (7 atoms, 4×4×4 k-mesh): 8 s (bands at 13 k-points) and 14 s (bands at 63 k-points) on 4 vCPUs (AMD EPYC).", "Our DFT code, r²SCAN DFPT Γ-point phonons, permittivity and Born charges with their ground state (7 atoms, 5×5×5 k-mesh, further k-points of its own for the field's response): 51 s on 16 vCPUs (Intel Xeon).", "pydefect, finite-size charge corrections, 2 runs: 2 to 4 s each on 4 vCPUs (Intel Xeon)."]}}